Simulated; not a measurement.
{"formula": "CeNp3O8", "space_group": "Cmmm", "property": "orbital make-up of the electronic states", "method": {"name": "r²SCAN+U (U = 1 eV on Ce and 1 eV on Np), with Löwdin's projections of the states", "program": "dft", "known_error": "We haven't tested it with a U on an f shell, and without a U another choice of orbitals often changes a share by 10 to 60% of itself, and typically moves a centre by 0.1 eV, or by 0.3 for an early metal's d and 0.7 for a metal's p."}, "notes": ["The DFT code projects the states on free atoms' orbitals, made orthogonal by Löwdin's method, and our own script averages over energy, so counts and shares are approximate.", "A shell's centre is the mean energy of the middle 80% of its filled states, over all its element's atoms, and its marks are the means around their 10% and 90% points. Its count includes its share of the bonds, so a formally empty shell has one too.", "What a shell has below the lowest energy that is counted, as in the 2s bands of N, O and F, is left out, so its count can be short.", "Energies are from the valence-band top, and states are counted down to −12 eV. A shell may have gaps between its marks, so its centre is a mean and needn't be a level. Weight in a distant band can pull a mark far out, and the centre too.", "The U lowers the filled states of the shell that it acts on and raises the empty ones, so these figures depend on its size.", "In reality the 5f states of Np are much changed by spin–orbit coupling and by correlation, which are left out, so their figures are only a rough guide.", "The shares of the highest filled and the lowest empty state are means over any states that are degenerate with them. Those within 0.3 eV can differ, since a flatter band nearby can outweigh that state.", "The rest of the states lies in shells that aren't named, such as most elements' outer s, or in no orbital, as between the atoms. Most metals' empty p shells aren't projected on, so their neighbours' counts and shares take in part of that weight.", "The d shells of Ce and Np are wide enough to take in part of the neighbours' states, so their weight in the filled states can be too high.", "These states are calculated without spin–orbit coupling, which would split Ce 4f.", "The remaining notes are on the crystal's structure and ground state.", "The ground state's moments on neptunium are the spins alone, without the orbital moments that spin–orbit coupling brings. The real moments on neptunium, and their order, may be quite different, or they may vanish.", "In our tests on UO₂, CeO₂ and CeF₃, the gap in r²SCAN+U was about 1 to 3 eV too narrow (against the measured gaps in Chen and Kaltsoyannis, J. Phys. Chem. C 126, 11426, 2022; Lukens et al., Chemical Science, 2023; and Itoh et al., Journal of Luminescence, 2009).", "With spin–orbit coupling a gap in r²SCAN+U is usually too narrow, so it needn't be nearer the real one than the gap without.", "r²SCAN+U can choose the wrong magnetic order, or give one to a crystal that really has none."], "caution": "The crystal's structure or ground state is in some doubt; see the notes after the results.", "values": {"filled_shells": {"Ce 5d": {"electrons_per_atom": 1.3, "centre_eV": -4.11, "lower_mark_eV": -5.1, "upper_mark_eV": -2.5}, "Ce 4f": {"electrons_per_atom": 0.8, "centre_eV": -2.45, "lower_mark_eV": -3.8, "upper_mark_eV": -0.8}, "Np 6d": {"electrons_per_atom": 1.3, "centre_eV": -4.2, "lower_mark_eV": -5.2, "upper_mark_eV": -2.6}, "Np 5f": {"electrons_per_atom": 3.7, "centre_eV": -0.99, "lower_mark_eV": -3.3, "upper_mark_eV": -0.2}, "O 2p": {"electrons_per_atom": 4.7, "centre_eV": -3.23, "lower_mark_eV": -4.8, "upper_mark_eV": -1.9}}, "shares_within_0.3_eV_of_the_valence_band_top_percent": {"Np 5f": 79, "O 2p": 17, "Ce 4f": 2, "Np 6d": 1, "the rest": 1}, "shares_within_0.3_eV_of_the_conduction_band_bottom_percent": {"Ce 4f": 92, "Np 5f": 4, "O 2p": 3, "Np 6d": 1}, "shares_of_the_highest_filled_state_percent": {"Np 5f": 71, "O 2p": 22, "Ce 4f": 5, "the rest": 2}, "shares_of_the_lowest_empty_state_percent": {"Ce 4f": 95, "Np 5f": 5, "the rest": 1}, "other_spins_edge_below_the_valence_band_top_eV": 1.56, "other_spins_edge_above_the_conduction_band_bottom_eV": 0.11, "top_and_bottom_have_opposite_spins": false}, "structure": {"cell": {"a": 7.687, "b": 10.875, "c": 3.848}, "sites": [["Ce", "2a", 0, 0, 0], ["Np", "2b", 0.5, 0, 0], ["Np", "4f", 0.25, 0.25, 0.5], ["O", "4j", 0, 0.126, 0.5], ["O", "4j", 0, 0.3752, 0.5], ["O", "8p", 0.2488, 0.3746, 0]], "relaxed_in": "r²SCAN+U (U = 1 eV on Ce and 1 eV on Np)", "starting_structure": "a calculated one, made by putting other elements into a structure from the Materials Project or the Crystallography Open Database and relaxing it with the learned potential PET-OMat"}, "ground_state": {"method": "r²SCAN+U", "program": "dft", "energy_above_hull_meV_per_atom": 0, "magnetic_order": "ferromagnetic"}, "notes_on_the_results": {"notes": ["The remaining notes are on the crystal's structure and ground state.", "The electrons with a U may settle in several states, and this is the lowest that a search found in this cell."]}, "run_times": {"this_property": ["r²SCAN+U single point with density of states (12 atoms, 200 k-points, 1,215-point k-mesh for the density of states, spin-polarised): 35 s on 16 vCPUs (AMD EPYC)."]}}